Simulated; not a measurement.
{"material": "amorphous Ge₂₁Sb₁₀Se₆₀Te₉", "nominal_atomic_percent": {"Ge": 21.0, "Sb": 10.0, "Se": 60.0, "Te": 9.0}, "how_its_cells_were_made": "A learned potential (a NEP) cooled 6 melts of about 100 atoms (starting temperature 1200 K) at 0.7 K/ps, under 0.3 GPa, and another, PET-MAD, annealed them. VASP, in r²SCAN+rVV10 without spin, then relaxed each glass's atoms and volume at 0 K. The melts were cooled under a load, which was chosen to bring six trial glasses near their measured densities. So fast a quench leaves more disorder than a real glass has, and the composition may really crystallise or unmix.", "cell": "Number 4 of 6. One cell's values scatter about the glass's.", "atoms_in_the_cell": {"Ge": 21, "Sb": 10, "Se": 60, "Te": 9}, "structure": {"method": "A learned potential's quench, last relaxed in r²SCAN+rVV10 by our DFT code.", "cubic_cell_side_angstrom": 14.647, "positions_angstrom": {"Ge": [[11.17, 7.64, 0.02], [13.49, 11.01, 5.92], [11.72, 13.86, 0.67], [0.5, 8.54, 11.33], [2.77, 6.33, 4.79], [7.21, 3.9, 12.32], [7.5, 14.51, 8.32], [5.38, 1.86, 2.16], [2.95, 2.69, 3.96], [9.73, 9.35, 11.57], [10.45, 14.33, 9.18], [5.15, 11.7, 8.06], [0.13, 7.35, 14.15], [13.42, 0.45, 9.7], [2.98, 4.6, 9.95], [9.43, 4.6, 0.29], [5.52, 13.17, 1.19], [2.44, 9.88, 6.28], [8.09, 11.12, 2.81], [7.06, 10.78, 11.21], [1.7, 1.28, 10.3]], "Sb": [[9.09, 1.63, 2.41], [13.43, 2.25, 1.44], [3.99, 2.59, 13.16], [6.86, 9.67, 5.45], [14.24, 12.89, 3.22], [14.53, 3.87, 6.43], [0.44, 13.92, 13.74], [6.62, 4.44, 8.82], [12.6, 8.73, 8.81], [10.83, 4.3, 6.85]], "Se": [[4.9, 5.96, 9.98], [14.16, 3.98, 14.22], [9.55, 13.32, 0.01], [3.74, 7.87, 6.38], [0.83, 14.09, 9.08], [5.84, 12.09, 5.86], [7.54, 8.71, 12.29], [5.75, 11.26, 14.45], [8.8, 2.73, 13.66], [4.36, 0.73, 4.02], [11.52, 9.41, 13.13], [9.68, 7.83, 1.83], [2.22, 4.25, 12.15], [0.21, 9.19, 6.63], [9.25, 11.65, 11.22], [3.0, 2.55, 8.74], [13.33, 12.19, 0.29], [10.51, 6.6, 5.68], [8.65, 0.9, 10.14], [14.01, 6.56, 12.05], [3.2, 13.31, 1.82], [1.48, 9.16, 13.43], [10.96, 5.64, 13.45], [6.99, 6.61, 7.38], [12.05, 14.44, 2.98], [6.02, 0.65, 0.19], [9.16, 12.91, 7.75], [11.96, 13.6, 10.86], [9.21, 10.6, 4.83], [12.82, 5.12, 8.19], [13.21, 7.88, 1.2], [14.3, 2.32, 10.9], [3.87, 4.32, 5.5], [6.26, 9.61, 2.9], [11.65, 10.69, 7.39], [10.21, 8.05, 9.68], [5.46, 12.22, 12.27], [1.26, 5.93, 8.96], [0.97, 0.8, 1.09], [8.4, 5.03, 10.63], [5.74, 5.06, 13.72], [2.91, 0.35, 12.09], [5.81, 2.26, 11.33], [14.37, 13.17, 5.88], [10.55, 3.85, 2.27], [3.66, 3.48, 1.77], [12.42, 3.24, 5.06], [2.75, 10.97, 4.18], [2.09, 8.0, 9.62], [11.97, 0.98, 7.89], [0.78, 2.04, 4.27], [12.16, 1.17, 14.07], [5.42, 13.75, 9.25], [7.12, 3.2, 2.97], [6.29, 9.91, 9.12], [7.05, 13.3, 3.01], [2.33, 12.24, 14.54], [2.81, 11.26, 8.18], [12.97, 10.65, 3.62], [13.75, 10.29, 10.57]], "Te": [[9.61, 10.86, 0.75], [9.59, 0.75, 5.11], [1.57, 9.19, 2.82], [3.5, 7.24, 2.42], [8.08, 6.13, 5.16], [7.22, 1.54, 6.29], [1.18, 5.36, 0.9], [7.61, 6.44, 0.68], [0.18, 6.05, 4.66]]}}, "density": {"method": "The volume that VASP's r²SCAN+rVV10 gave after the learned potential's quench.", "known_error": "It was about 4% under the measured density in 32 chalcogenide glasses and films.", "g_per_cm3": 4.56}, "thermal_conductivity": {"method": "Calculated by the harmonic theory of Allen and Feldman, in r²SCAN+rVV10 without spin, by our plane-wave PAW DFT code. That relaxed the cell's atoms again at its volume, to 0.003 eV/Å, and found its force constants by perturbation theory, at 300 eV and Γ. They were interpolated to 4×4×4 wavevectors. The long-ranged forces of the Born charges are left out in this cell, where the filled and empty levels at that k-point, which may be a defect's, lie within 0.5 eV, and the levels there are smeared by 0.05 eV. A mode's diffusivity sums its couplings to the others by the heat flux, and we gave that sum's delta function a Gaussian's standard deviation of 0.36 meV, which is four spacings of the lower half of the modes. The modes have Bose–Einstein statistics, and the structure is frozen at every temperature. Anharmonicity, the long free paths of sound waves, any electrons' heat and a film's interfaces are left out.", "known_error": "It usually reads low, and it failed its check on changes. For about 35 chalcogenide glasses and films at room temperature, it gave a median of about 0.75 of the measured value, and 0.6 to 1.15 for eight in ten. Most bulk selenides read about 0.7, as did Ge₂Sb₂Te₅, the best-measured film, while one laboratory's films and two Te-rich glasses mostly read high. It followed the changes among bulk Ge–Ga–Se glasses, but among like tellurides it did worse than assuming none. Other temperatures are unchecked, and many such glasses soften or crystallise below 600 K.", "at_300_k_w_per_m_k": 0.143, "along_x_y_and_z_at_300_k_w_per_m_k": [0.166, 0.134, 0.13], "by_temperature_w_per_m_k": {"100 K": 0.13, "150 K": 0.138, "200 K": 0.141, "250 K": 0.142, "300 K": 0.143, "400 K": 0.144, "500 K": 0.145, "600 K": 0.145}}, "run_times": ["r²SCAN+rVV10 relaxation, perturbation theory and Allen–Feldman sums in our DFT code (100 atoms): 976 s on 16 vCPUs (AMD EPYC)."]}